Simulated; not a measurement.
{"material": "amorphous Si₂N₂O", "defect": "Si in place of O", "method": "These results are calculated by density functional theory, in the hybrid HSE06 unless a key names another functional. The film is modelled by 6 periodic cells, with no surface, which were chosen from 32 for a low energy, a wide gap and few dangling bonds. First the learned potential PET-MAD-S 1.6 quenched 1 from the melt at about 60 K/ps, with springs to keep hot anions from pairing; learned NEP potentials quenched 5 from the melt at about 4 K/ps and a chosen density, with springs against gas molecules, and the learned PET-MAD-S 1.6 annealed those. r²SCAN then aged each by keeping whichever of over 100 local disturbances lowered it, and r²SCAN+rVV10 relaxed it to zero stress. Plain r²SCAN then relaxed its atoms once more. Each site is a random O atom of a cell. The film only relaxes about the defect, and isn't melted or annealed with it, so an impurity that was there during growth may be bonded otherwise. Our plane-wave PAW DFT code relaxed each charge at fixed volume and spin, first in r²SCAN (500 eV) from distorted starts and from the neighbouring charges' structures, and then in HSE06 (450 eV) from the best of those, at the k-point (¼, ¼, ¼), with Γ too for the band edges. Spin–orbit coupling and zero-point motion are left out. Charged cells have Kumagai and Oba's correction, and vertical levels that of Gake et al., both in our own code, with the film's dielectric constants from perturbation theory in r²SCAN, at Γ in one to three of its cells.", "known_error": "In our tests, mostly on vacancies, H and main-group guests in oxides and nitrides, a site's thermodynamic level in HSE06 moved by 0.05 eV in VASP at the same structures (root mean square), by 0.2 in a cell four times as large, and by 0.2 with 60% more starts, which moved a mean of six sites by 0.1. Most hardly moved, and a few by 1 eV or more. Those starts moved HSE06's vertical levels by 0.4 eV, and formation energies in both HSE06 and r²SCAN by 0.2, apart from two sites in Si₃N₄. Where we compared them, HSE06's gaps of such cells lay from about 1.5 eV under measured ones (SiO₂ and AlN) to about 1 over (Nb₂O₅), so whether a level near an edge is in a real film's gap isn't settled.", "check_against_measurements": "We found no measured level of an identified defect in an amorphous nitride. In HSE06, eleven vertical levels in amorphous oxides were 0.9 eV from measured absorption, photoemission and detrapping energies (root mean square), which misses our bar of 0.6, though an absorption also has the attraction that these leave out. The error in a change was 1.2 eV, against 2.1 for predicting none. HSE06's thermodynamic levels in two silicate glasses failed against redox potentials in melts: under 80% of pairs were in order, and changes were worse than predicting none. A melt compensates each charge and these cells don't, and the errors follow the defect's charge, by about 1 eV for each unit.", "definitions": "A level is the Fermi level at which two relaxed charges are equal in energy, whatever barrier lies between them. A vertical level keeps the atoms of its first charge, and has no attraction between electron and hole. Each method's edges are its own highest filled and lowest empty levels of the same cell with nothing added. They can be tail states, and they and the film's own traps can lie on the miscoordinated atoms that a fast quench leaves. U is the level at which a charge gains an electron less that at which it loses one. It is given only at sites where every carrier is on or beside the defect, so its mean needn't be the difference of the mean levels. A carrier counts as spread if under about half of it lies in a sphere of 15 atoms' volume. So small a cell can't hold a shallow, hydrogen-like state. A state with no unpaired electron is spin-restricted. Each method has its own state of each charge, which is the lowest that it found, except that one with a spread carrier has to be 0.7 eV lower to count, and one with a carrier trapped elsewhere 0.5 eV. Charges that weren't tried can be lower, as the film itself can trap further carriers. A bond is any contact within 0.45 Å of the covalent radii's sum that no third atom bridges at over 80°. Formation energies have the Fermi level at the method's own valence edge, and exchange atoms with Si and O₂ molecules. They leave out what the glass itself gained, where undoing the defect shows a gain. An atom's spin or share is that in its Voronoi cell.", "charges_tried": ["+2", "+1", "0", "−1", "−2"], "site": "2 of 6", "place_angstrom": [10.62, 1.09, 1.84], "bonds_of_the_O_that_was_there_in_r2scan": "Si at 1.61, Si at 1.61 Å", "the_host_cells_atoms_by_number_of_bonds_in_r2scan": {"N": {"3": 44}, "O": {"2": 21, "3": 1}, "Si": {"4": 43, "5": 1}}, "structure_before_relaxing_made_from_the_r2scan_host": {"lattice_angstrom": [[11.263, -0.016, 0.034], [-0.017, 10.903, 0.056], [0.034, 0.056, 10.665]], "positions_angstrom": {"N1": [6.02, 0.72, 3.54], "N2": [8.65, 7.94, 7.77], "N3": [4.71, 7.51, 4.01], "N4": [7.74, 3.04, 8.18], "N5": [6.32, 3.41, 5.76], "N6": [2.37, 7.29, 5.45], "N7": [6.5, 10.7, 0.97], "N8": [9.62, 5.68, 1.91], "N9": [10.69, 3.6, 8.2], "N10": [6.73, 6.62, 5.93], "N11": [1.25, 10.53, 1.09], "N12": [2.36, 8.03, 0.31], "N13": [1.79, 3.39, 8.07], "N14": [4.74, 6.95, 9.86], "N15": [2.64, 7.97, 8.29], "N16": [6.69, 5.69, 8.48], "N17": [4.61, 8.49, 6.54], "N18": [7.08, 6.24, 0.83], "N19": [3.99, 10.61, 2.2], "N20": [11.16, 1.14, 9.6], "N21": [6.16, 3.87, 10.51], "N22": [10.05, 3.63, 3.53], "N23": [0.13, 8.1, 6.72], "N24": [7.45, 0.67, 6.04], "N25": [9.88, 1.01, 4.5], "N26": [3.45, 3.3, 0.99], "N27": [0.91, 2.76, 0.24], "N28": [10.05, 10.53, 7.37], "N29": [9.3, 9.41, 5.38], "N30": [0.41, 9.38, 9.29], "N31": [7.08, 8.58, 10.02], "N32": [9.05, 10.04, 9.87], "N33": [0.37, 3.45, 5.36], "N34": [3.88, 5.75, 7.33], "N35": [4.93, 4.99, 4.56], "N36": [2.87, 6.47, 2.73], "N37": [0.07, 6.18, 4.13], "N38": [4.34, 9.75, 10.13], "N39": [4.14, 2.52, 3.79], "N40": [4.3, 4.11, 8.98], "N41": [4.5, 10.82, 5.25], "N42": [9.05, 2.83, 6.14], "N43": [6.81, 9.15, 4.66], "N44": [0.33, 7.7, 1.61], "O45": [0.87, 5.58, 6.73], "O46": [2.13, 9.99, 6.81], "O47": [8.67, 4.71, 10.08], "O48": [5.34, 8.25, 1.4], "O49": [2.15, 9.01, 3.32], "O50": [9.45, 7.24, 10.31], "O51": [1.65, 5.37, 0.57], "O52": [4.24, 11.06, 7.78], "O53": [6.55, 0.19, 8.98], "O54": [9.15, 7.69, 3.39], "O55": [7.66, 3.94, 2.01], "O56": [3.64, 3.22, 6.32], "O57": [5.13, 4.85, 2.14], "O58": [8.9, 5.35, 7.1], "O59": [8.79, 10.11, 2.89], "O60": [8.21, 1.54, 2.19], "O61": [2.38, 0.68, 3.57], "O62": [4.5, 1.57, 9.88], "O63": [5.68, 2.27, 1.63], "O64": [7.86, 5.13, 4.17], "O65": [1.39, 3.97, 2.74], "Si66": [9.17, 3.78, 7.54], "Si67": [4.98, 9.83, 1.1], "Si68": [5.76, 7.96, 5.31], "Si69": [3.78, 10.08, 6.59], "Si70": [7.27, 4.25, 9.29], "Si71": [7.35, 10.28, 10.2], "Si72": [10.47, 6.95, 2.75], "Si73": [2.31, 10.43, 2.49], "Si74": [4.16, 0.69, 3.67], "Si75": [7.44, 2.35, 6.53], "Si76": [3.55, 8.22, 9.74], "Si77": [7.74, 6.49, 7.34], "Si78": [1.84, 6.79, 1.35], "Si79": [8.65, 8.37, 9.45], "Si80": [8.77, 5.95, 0.44], "Si81": [2.97, 7.76, 3.92], "Si82": [6.52, 4.7, 1.21], "Si83": [4.6, 3.12, 10.29], "Si84": [6.26, 10.78, 5.0], "Si85": [4.7, 3.4, 5.12], "Si86": [1.82, 3.86, 1.15], "Si87": [3.39, 7.29, 6.86], "Si88": [8.44, 8.99, 4.02], "Si89": [8.8, 4.58, 2.96], "Si90": [10.44, 10.63, 9.03], "Si91": [3.3, 4.08, 7.65], "Si92": [0.54, 2.77, 9.19], "Si93": [6.69, 1.04, 2.08], "Si94": [9.17, 0.13, 5.87], "Si95": [4.92, 0.19, 9.16], "Si96": [4.42, 5.98, 3.3], "Si97": [4.96, 5.7, 8.7], "Si98": [6.57, 5.06, 5.15], "Si99": [0.39, 1.11, 0.57], "Si100": [9.43, 0.71, 2.86], "Si101": [6.05, 7.44, 0.16], "Si102": [0.29, 4.42, 3.88], "Si103": [0.62, 4.0, 6.96], "Si104": [0.92, 8.96, 0.34], "Si105": [0.73, 6.83, 5.68], "Si106": [1.29, 8.92, 7.8], "Si107": [9.85, 8.82, 6.84], "Si108": [4.48, 3.11, 2.29], "Si109": [10.15, 2.64, 4.91], "Si110": [10.62, 1.09, 1.84]}}, "gap_in_hse06_ev": 4.63, "gap_in_r2scan_ev": 3.67, "levels": [{"charges": "+2/+1", "above_valence_edge_in_hse06_ev": 1.69, "below_conduction_edge_in_hse06_ev": 2.94, "above_valence_edge_in_r2scan_ev": 0.95, "notes_on_hse06": ["Here the spin changes on the atoms beside the Si, and hardly on the Si itself."]}, {"charges": "+1/0", "above_valence_edge_in_hse06_ev": 2.95, "below_conduction_edge_in_hse06_ev": 1.68, "above_valence_edge_in_r2scan_ev": 2.31, "notes_on_hse06": ["Here the spin changes on the atoms beside the Si, and hardly on the Si itself."]}, {"charges": "0/−1", "above_valence_edge_in_hse06_ev": 3.5, "below_conduction_edge_in_hse06_ev": 1.13, "above_valence_edge_in_r2scan_ev": 2.81, "notes_on_hse06": ["Here the spin changes on the atoms beside the Si, and hardly on the Si itself."]}, {"charges": "−1/−2", "above_valence_edge_in_hse06_ev": 4.14, "below_conduction_edge_in_hse06_ev": 0.49, "above_valence_edge_in_r2scan_ev": 3.48, "notes_on_hse06": ["Here the spin changes on the atoms beside the Si, and hardly on the Si itself."]}], "vertical_levels": [{"from_charge": "+2", "to_charge": "+1", "above_valence_edge_in_hse06_ev": 3.11, "below_conduction_edge_in_hse06_ev": 1.52}, {"from_charge": "+1", "to_charge": "+2", "above_valence_edge_in_hse06_ev": 0.5, "below_conduction_edge_in_hse06_ev": 4.13}, {"from_charge": "+1", "to_charge": "0", "above_valence_edge_in_hse06_ev": 3.93, "below_conduction_edge_in_hse06_ev": 0.7}, {"from_charge": "0", "to_charge": "+1", "above_valence_edge_in_hse06_ev": 1.98, "below_conduction_edge_in_hse06_ev": 2.64}, {"from_charge": "0", "to_charge": "−1", "above_valence_edge_in_hse06_ev": 5.14, "below_conduction_edge_in_hse06_ev": -0.51, "notes_on_hse06": ["Here it lies within the conduction band."]}, {"from_charge": "−1", "to_charge": "0", "above_valence_edge_in_hse06_ev": 2.0, "below_conduction_edge_in_hse06_ev": 2.63}, {"from_charge": "−1", "to_charge": "−2", "above_valence_edge_in_hse06_ev": 5.09, "below_conduction_edge_in_hse06_ev": -0.47, "notes_on_hse06": ["Here it lies within the conduction band."]}, {"from_charge": "−2", "to_charge": "−1", "above_valence_edge_in_hse06_ev": 3.25, "below_conduction_edge_in_hse06_ev": 1.38}], "u_by_charge_in_hse06_ev": {"+1": 1.26, "0": 0.55, "−1": 0.64}, "states_in_hse06": [{"charge": "+2", "unpaired_electrons": 0, "carriers": "on or beside the defect", "lowest_of_the_charges_tried_at_fermi_levels": "below 1.69 eV", "formation_energy_in_r2scan_ev": 4.56, "correction_included_in_hse06_ev": 1.2, "bonds_of_the_added_Si": "O at 1.65, N at 1.72, Si at 2.24, Si at 2.25 Å", "new_bonds_between_anions": ["N11–Si110 at 1.72 Å", "O61–Si110 at 1.65 Å"], "unpaired_electrons_tried_in_either_method": [0, 2], "starts": {"HSE06": 1, "r²SCAN": 13}, "largest_force_ev_per_angstrom": 0.017, "relaxed_positions_of_atoms_that_moved_over_0.15_angstrom": {"N1": [6.29, 0.67, 3.58], "N9": [10.69, 3.69, 8.0], "N11": [1.07, 10.23, 1.28], "N13": [1.8, 3.41, 7.9], "N19": [3.96, 10.75, 2.28], "N20": [11.09, 1.32, 9.47], "N27": [0.78, 3.21, -0.03], "O49": [2.31, 9.07, 3.49], "O51": [1.95, 5.48, 0.48], "O59": [8.54, 10.02, 3.01], "O60": [8.44, 1.43, 2.06], "O61": [1.5, 0.68, 3.16], "O65": [1.33, 4.0, 2.58], "Si74": [4.58, 0.7, 3.65], "Si84": [6.37, 10.72, 5.1], "Si86": [1.88, 3.98, 1.03], "Si88": [8.41, 8.87, 4.14], "Si92": [0.54, 2.94, 8.95], "Si93": [6.84, 1.05, 2.05], "Si99": [0.05, 1.77, 0.35], "Si100": [9.38, 0.49, 3.02], "Si103": [0.64, 4.01, 6.78], "Si104": [0.85, 8.83, 0.32], "Si110": [11.47, 0.44, 2.2]}}, {"charge": "+1", "unpaired_electrons": 1, "carriers": "on or beside the defect", "lowest_of_the_charges_tried_at_fermi_levels": "above 1.69 eV and below 2.95 eV", "formation_energy_in_r2scan_ev": 5.51, "correction_included_in_hse06_ev": 0.32, "bonds_of_the_added_Si": "O at 1.68, N at 1.72, Si at 2.27, Si at 2.29 Å", "new_bonds_between_anions": ["N11–Si110 at 1.72 Å", "O61–Si110 at 1.68 Å"], "atoms_with_most_spin": [{"atom": "Si99", "spin": 0.58, "from_the_added_atom_angstrom": 2.3, "bonds": "N at 1.73, N at 1.77, Si at 2.29 Å"}, {"atom": "Si110", "spin": 0.12}], "unpaired_electrons_tried_in_either_method": [1, 3], "starts": {"HSE06": 1, "r²SCAN": 17}, "largest_force_ev_per_angstrom": 0.033, "relaxed_positions_of_atoms_that_moved_over_0.15_angstrom": {"N1": [6.26, 0.67, 3.59], "N9": [10.71, 3.68, 7.99], "N11": [1.06, 10.25, 1.26], "N13": [1.82, 3.39, 7.89], "N19": [3.94, 10.74, 2.28], "N20": [11.05, 1.36, 9.47], "N26": [3.39, 3.17, 0.92], "N27": [0.7, 3.28, -0.06], "O49": [2.3, 9.1, 3.51], "O51": [2.0, 5.47, 0.49], "O59": [8.57, 10.02, 3.01], "O60": [8.41, 1.43, 2.14], "O61": [1.51, 0.76, 3.08], "O65": [1.32, 4.02, 2.56], "Si74": [4.55, 0.69, 3.66], "Si84": [6.37, 10.72, 5.1], "Si86": [1.83, 3.95, 0.99], "Si88": [8.42, 8.88, 4.14], "Si92": [0.57, 2.89, 8.96], "Si93": [6.84, 1.05, 2.07], "Si99": [-0.47, 2.07, 0.36], "Si100": [9.46, 0.48, 3.0], "Si103": [0.65, 4.0, 6.78], "Si110": [11.5, 0.61, 2.02]}}, {"charge": "0", "unpaired_electrons": 0, "carriers": "on or beside the defect", "lowest_of_the_charges_tried_at_fermi_levels": "above 2.95 eV and below 3.50 eV", "formation_energy_in_r2scan_ev": 7.81, "bonds_of_the_added_Si": "O at 1.72, N at 1.76, Si at 2.31, Si at 2.34 Å", "new_bonds_between_anions": ["N11–Si110 at 1.76 Å", "O61–Si110 at 1.72 Å"], "other_minima": [{"uncorrected_energy_over_this_in_hse06_ev": 0.17, "unpaired_electrons": 0}], "unpaired_electrons_tried_in_either_method": [0, 2], "starts": {"HSE06": 2, "r²SCAN": 24}, "largest_force_ev_per_angstrom": 0.026, "relaxed_positions_of_atoms_that_moved_over_0.15_angstrom": {"N1": [6.22, 0.66, 3.59], "N9": [10.72, 3.67, 7.99], "N11": [1.06, 10.28, 1.26], "N13": [1.83, 3.39, 7.88], "N19": [3.92, 10.74, 2.29], "N20": [11.12, 1.34, 9.44], "N26": [3.37, 3.16, 0.92], "N27": [0.65, 3.33, -0.09], "N33": [0.4, 3.41, 5.21], "O49": [2.29, 9.1, 3.51], "O51": [2.03, 5.47, 0.5], "O59": [8.6, 10.04, 3.01], "O60": [8.38, 1.47, 2.27], "O61": [1.53, 0.78, 3.09], "O65": [1.32, 4.05, 2.55], "Si74": [4.52, 0.69, 3.66], "Si86": [1.78, 3.94, 0.96], "Si92": [0.58, 2.87, 8.98], "Si93": [6.84, 1.07, 2.1], "Si99": [-0.72, 2.19, 0.33], "Si100": [9.52, 0.49, 2.97], "Si103": [0.65, 4.0, 6.79], "Si110": [11.56, 0.77, 1.93]}}, {"charge": "−1", "unpaired_electrons": 1, "carriers": "on or beside the defect", "lowest_of_the_charges_tried_at_fermi_levels": "above 3.50 eV and below 4.14 eV", "formation_energy_in_r2scan_ev": 10.62, "correction_included_in_hse06_ev": 0.16, "bonds_of_the_added_Si": "N at 1.73, Si at 2.25, Si at 2.28 Å", "new_bonds_between_anions": ["N11–Si110 at 1.73 Å"], "atoms_with_most_spin": [{"atom": "Si99", "spin": 0.57, "from_the_added_atom_angstrom": 2.3, "bonds": "N at 1.78, N at 1.79, Si at 2.28 Å"}, {"atom": "Si110", "spin": 0.12}], "other_minima": [{"uncorrected_energy_over_this_in_hse06_ev": 0.26, "unpaired_electrons": 1}], "unpaired_electrons_tried_in_either_method": [1], "starts": {"HSE06": 2, "r²SCAN": 20}, "largest_force_ev_per_angstrom": 0.036, "relaxed_positions_of_atoms_that_moved_over_0.15_angstrom": {"N9": [10.73, 3.81, 8.04], "N11": [1.31, 10.42, 1.43], "N13": [1.83, 3.39, 7.89], "N20": [10.96, 1.41, 9.27], "N27": [0.73, 3.09, -0.01], "N32": [8.98, 10.1, 9.76], "N43": [6.77, 9.11, 4.82], "O49": [2.23, 8.99, 3.48], "O51": [1.82, 5.45, 0.52], "O59": [8.4, 10.1, 3.1], "O61": [2.5, 0.63, 3.76], "O65": [1.31, 3.99, 2.6], "Si73": [2.42, 10.4, 2.68], "Si88": [8.35, 8.89, 4.15], "Si92": [0.56, 2.9, 8.97], "Si99": [-0.6, 1.93, 0.25], "Si100": [9.43, 0.47, 2.95], "Si103": [0.66, 4.03, 6.8], "Si104": [0.8, 9.03, 0.46], "Si110": [10.91, -0.07, 1.36]}}, {"charge": "−2", "unpaired_electrons": 0, "lowest_of_the_charges_tried_at_fermi_levels": "above 4.14 eV", "formation_energy_in_r2scan_ev": 14.1, "correction_included_in_hse06_ev": 0.85, "bonds_of_the_added_Si": "N at 1.75, Si at 2.27, Si at 2.33 Å", "new_bonds_between_anions": ["N11–Si110 at 1.75 Å"], "other_minima": [{"uncorrected_energy_over_this_in_hse06_ev": 0.18, "unpaired_electrons": 0}], "unpaired_electrons_tried_in_either_method": [0], "starts": {"HSE06": 2, "r²SCAN": 13}, "largest_force_ev_per_angstrom": 0.027, "relaxed_positions_of_atoms_that_moved_over_0.15_angstrom": {"N9": [10.75, 3.85, 8.06], "N11": [1.35, 10.47, 1.41], "N13": [1.83, 3.37, 7.88], "N20": [10.96, 1.42, 9.18], "N27": [0.71, 3.07, -0.01], "N32": [8.98, 10.12, 9.74], "N43": [6.77, 9.11, 4.81], "O45": [1.0, 5.56, 6.6], "O49": [2.25, 9.0, 3.47], "O51": [1.81, 5.45, 0.54], "O52": [4.11, 11.0, 7.85], "O59": [8.42, 10.07, 3.08], "O60": [8.32, 1.46, 2.27], "O61": [2.51, 0.64, 3.77], "O65": [1.31, 3.99, 2.6], "Si73": [2.42, 10.42, 2.67], "Si86": [1.75, 3.9, 1.0], "Si88": [8.35, 8.88, 4.14], "Si92": [0.57, 2.87, 8.98], "Si99": [-0.9, 2.08, 0.17], "Si100": [9.47, 0.44, 2.93], "Si103": [0.66, 4.02, 6.81], "Si104": [0.76, 9.07, 0.49], "Si110": [10.95, 0.06, 1.26]}}]}